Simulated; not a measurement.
{"formula": "CdP2", "space_group": "P4_32_12", "property": "the electronic and static permittivities, Born charges and optical vibrations at Γ", "method": {"name": "the dielectric response, starting from the crystal as relaxed in PBE", "program": "our DFT code", "run_in": "PBE", "as_run": ["Our DFT code calculated the response to a field and the vibrations at Γ by perturbation theory in PBE, for the relaxed crystal."], "by_quantity": ["birefringence: PBE, of the electrons alone, at long wavelengths; in size", "refractive index: PBE, of the electrons alone, at long wavelengths"], "in_general": "Perturbation theory gives the electronic permittivity and, except in most magnets, the Born charges. Where it can't take the ground state's functional, another stands in. Harmonic vibrations give the ions' part. Against measurements, r²SCAN's electronic permittivity was typically 5% off (HSE06's 2%), at worst 31% high or 66% low, and the top frequency 3%. Across 120 crystals, r²SCAN's static permittivity was typically 4% off below 20, and 21% above. Our DFT code gives the electrons' response and force constants. A repeat uses VASP. Our own scripts take slopes where runs give only forces or Berry phases, impose symmetry and sum rules, find the modes, and apply Gonze and Lee's formulas."}, "notes": ["Our DFT code calculated the response to a field and the vibrations at Γ by perturbation theory in PBE, for the relaxed crystal."], "structure": {"cell": {"a": 5.36, "c": 19.971}, "sites": [["Cd", "8b", 0.1272, 0.3468, 0.2015], ["P", "8b", 0.0202, 0.0236, 0.6259], ["P", "8b", 0.1916, 0.7133, 0.4348]], "relaxed_in": "PBE", "starting_structure": "a calculated one from the Materials Project"}, "values": {"electronic_permittivity": 9.91, "static_permittivity": 11.9, "refractive_index": 3.149, "birefringence": 0.098, "lowest_optical_vibration_at_Γ_in_cm⁻¹": 39, "highest_vibration_at_Γ_without_the_longitudinal_shift_in_cm⁻¹": 450, "highest_vibration_at_Γ_with_the_longitudinal_shift_in_cm⁻¹": 451}, "notes_on_the_results": {"notes": ["Electronic permittivity ε∞, with the ions held: 10.12 in the plane of a and b and 9.50 along c, with a mean of 9.91. Well below the gap and above the vibrations, the mean gives a refractive index of 3.149, and the birefringence is 0.098, with the lower index for a field along c.", "Born charges in e, as means over directions: Cd +1.86 (principal values +1.42, +1.87 and +2.29), P1 −1.01 (principal values −1.43, −1.29 and −0.31), P2 −0.85 (principal values −1.34, −1.16 and −0.05).", "Static permittivity, with the ions free and the cell held: 12.0 in the plane of a and b and 11.6 along c, with a mean of 11.9. Of the 1.98 that the ions add to the mean, 0.65 comes from the vibration at 173 cm⁻¹ (kinetic energy 64% P and 36% Cd), 0.53 from that at 192 cm⁻¹ (64% P and 36% Cd) and 0.21 from that at 114 cm⁻¹ (81% P and 19% Cd). The polar vibrations' mean frequency, weighted by what each adds and taken over inverse squares, is 164 cm⁻¹. That leaves out those under 78 cm⁻¹, which together add only 0.06.", "Optical vibrations at Γ, without the longitudinal shift, run from 39 to 450 cm⁻¹, and number 69. The lowest one's kinetic energy is 70% Cd and 30% P, and the highest one's 100% P. With the field that a long polar wave brings, the highest frequency in any direction is 451 cm⁻¹."]}, "run_times": {"this_calculation": ["Our DFT code, PBE DFPT Γ-point phonons, permittivity and Born charges with their ground state (24 atoms, 32 k-points, 576-point k-mesh for the field's response in a reduced basis): 5.7 min on 16 vCPUs (AMD EPYC)."]}}